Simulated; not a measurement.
{"formula": "NaSnSb", "space_group": "P6_3mc", "property": "Mössbauer parameters", "of": {"nucleus": "119Sn"}, "method": {"name": "r²SCAN+rVV10", "program": "dft", "known_error": "These runs use's own PAW data, which differ from the ground state's."}, "notes": ["The parameters are for atoms at rest. Velocities are for the γ ray of 23.87 keV. The splitting has the sign of eQVzz, for the excited level's tabulated quadrupole moment Q of −132 mb (Stone, IAEA, INDC(NDS)-0833, 2021).", "The isomer shift is against CaSnO₃ or SnO₂, from the density at the nucleus by a straight line that is fitted to the measured shifts of 27 sites. How well it ranks similar crystals hasn't been tested.", "Spin–orbit coupling is left out, which can move the gradients at and beside Sn and Sb. In our tests it moved some heavy elements' by next to nothing, and Bi's in Bi₂Se₃ by over half."], "caution": "The crystal's structure or ground state is in some doubt; see the notes after the results.", "values": {"sites": {"Sn": {"isomer_shift_mm_per_s": 2.41, "quadrupole_splitting_mm_per_s": 1.11, "Vzz_1e21_V_per_m2": -13.3, "asymmetry": 0, "Vzz_axis": "along c"}}}, "structure": {"cell": {"a": 4.296, "c": 11.704}, "sites": [["Na", "2b", "1/3", "2/3", 0], ["Sn", "2a", 0, 0, 0.1919], ["Sb", "2b", "1/3", "2/3", 0.3178]], "relaxed_in": "r²SCAN+rVV10", "starting_structure": "a calculated one from the Materials Project"}, "ground_state": {"method": "r²SCAN+rVV10", "program": "dft", "energy_above_hull_meV_per_atom": 0, "magnetic_order": "none"}, "notes_on_the_results": {"notes": ["By Löwdin's projections in the DFT code, Sn's valence shell holds 1.63 s and 2.61 p electrons, of which the p orbital along the axis of Vzz holds 1.07 electrons, and the two across it 0.77 each on average. These counts move charge from anions to cations, so they compare only between sites with like neighbours, and to about 0.03 electron. In our tests such counts followed large changes of a gradient, but not always those of about 10%. In a few test crystals an s electron was worth about +3.6 mm/s of shift, and a p electron −0.4.", "The remaining notes are on the crystal's structure and ground state.", "The ground state's bands, in r²SCAN+rVV10, touch or overlap only slightly, and that functional can close a real gap."]}, "run_times": {"this_property": ["r²SCAN+rVV10 single point with electric field gradients (6 atoms, 2,527 k-points): 83 s on 4 vCPUs (Intel Xeon).", "r²SCAN+rVV10 single point with electric field gradients on a coarser k-mesh as a check (6 atoms, 1,350 k-points): 45 s on 4 vCPUs (Intel Xeon).", "r²SCAN+rVV10 single point (6 atoms, 720 k-points): 33 s on 4 vCPUs (Intel Xeon).", "Together these used 11 vCPU-minutes."]}}